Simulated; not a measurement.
{"material": "amorphous Al₀.₇Ti₀.₃O₁.₆₅ on Ge", "family": "amorphous insulators on silicon, germanium and other cubic channels", "design": {"channel": "Ge", "host": "Al", "guest": "Ti", "share": 0.3, "nitrogen": 0}, "what": "one periodic stack of amorphous Al₀.₇Ti₀.₃O₁.₆₅ and Ge(001), with two interfaces", "formula": "Al38Ti16Ge88O105", "method": "A stack is periodic, with two abrupt interfaces on Ge(001), and has no native oxide, interlayer, hydrogen or fixed charge. The insulator has just enough extra anions to take the electrons of the faces' cut bonds. The insulator was melted and quenched between the faces by the learned potential PET-MAD, with every mass set to 25 u, under restraints that keep the channel whole, its back bonds free of anions, the anions apart and the film unpolarised. Then r²SCAN relaxed it for up to about eight steps at one k-point, with the channel's inner planes held, and lined up the two sides by the potentials at their atoms. The insulator's edges are medians over 6 cells of the glass alone, which PET-MAD quenched and r²SCAN relaxed. They are from PBE0 with 1/ε∞ of exact exchange, in one snapshot of PET-MAD's zero-point and 300 K vibrations. The channel's edges are HSE06's at r²SCAN's lattice, with the valence edge raised as spin–orbit coupling raises r²SCAN's. The code is our DFT code, but for the channel's lattice and spin–orbit shift and the glass's ε∞, which are VASP's.", "check_against_measurements": {"summary": "This method failed its check, against internal photoemission from one group on 12 channels and photoemission from seven groups on silicon. Between channels, a change in the insulator's conduction edge over the channel's valence edge was 0.68 eV off (root mean square), where 0.5 was allowed and predicting no change gives 0.70. A change of insulator was 0.69 eV off for electrons, against 0.64, and 0.87 for holes, against 0.92. Without silica, both were about twice as far off as predicting no change. Against internal photoemission, the conduction edges of insulators other than silica lay 0.5 eV too low on silicon, on average, and 0.5 eV too high on germanium. Barriers for holes were 0.7 eV too high on average, and Al₂O₃'s and HfO₂'s on silicon 0.9 to 2.3 eV too high. Nine of the alloy channels weren't compared, SiGe among them. The channel's gap, which the barrier for electrons subtracts, is unchecked, as are the density, the permittivity and the bonds.", "properties": {}}, "caveats": ["The potential feels no long-range field, and it sets where the ions near the interface end up, and so the interface's dipole. Melting eight pairs again in r²SCAN moved their mean barriers by up to 0.7 eV, and the standard errors leave that out.", "A stack has a gap if r²SCAN gives it over 0.3 eV at its one k-point. The others are averaged in, and the mean is unsound if they are the majority.", "By our own rule, a cell is partly crystallised if its cations' strongest Bragg peak is over half a perfect crystal's. Glassy ones have 0.15 to 0.4 of it, and some lie between.", "The hybrid's gaps of these glasses can miss those of real films by about 2 eV either way. Silica's is 9.9 eV against a measured 8.9 (Afanas'ev and Stesmans, 2000)."], "against_photoemission": "This very pair wasn't compared. In the check's Al₂O₃ on Ge, the insulator's conduction edge over the channel's valence edge is 0.58 eV above one group's measured value, and the barrier for holes is 0.48 eV above what follows from that group's gap of the insulator. This design may miss by another amount.", "this_stack": {"electron_barrier_ev": 2.447, "hole_barrier_ev": 2.986, "r2scan_gap_at_one_k_point_ev": 0.41}, "mean_of_all_stacks": {"electron_barrier_ev": 2.019, "hole_barrier_ev": 3.42, "percent_with_a_gap": 90.0}, "partly_crystallised": false, "strongest_bragg_peak_of_the_cations": 0.214, "mean_atom_of_the_channel_faces": {"bonds_to_insulator_anions": 2.0, "bonds_to_insulator_cations": 0.125, "bonds_along_the_face": 0.0, "share_with_under_four_bonds": 0.125}, "largest_force_left_ev_angstrom": 0.098, "quench_ps": 14.4, "structure_from_learned_potential": {"lattice_angstrom": [[11.361, 0.0, 0.0], [0.0, 11.361, 0.0], [0.0, 0.0, 31.576]], "sites_fractional": [["Ge", 0.0314, 0.0569, 0.474], ["Ge", 0.245, 0.2411, 0.4412], ["Ge", 0.0129, 0.5106, 0.4397], ["Ge", 0.2085, 0.7194, 0.4379], ["Ge", 0.5262, 0.0103, 0.4464], ["Ge", 0.7276, 0.2263, 0.4561], ["Ge", 0.449, 0.4469, 0.454], ["Ge", 0.7563, 0.7753, 0.4648], ["Ge", 0.1265, 0.3731, 0.3976], ["Ge", 0.3776, 0.1138, 0.4024], ["Ge", 0.1032, 0.8932, 0.4098], ["Ge", 0.3776, 0.6154, 0.407], ["Ge", 0.617, 0.3653, 0.4088], ["Ge", 0.8824, 0.1213, 0.4113], ["Ge", 0.6429, 0.8699, 0.4044], ["Ge", 0.8562, 0.634, 0.409], ["Ge", 0.9944, 0.2451, 0.3601], ["Ge", 0.2457, 0.9919, 0.3606], ["Ge", 0.9939, 0.7488, 0.3626], ["Ge", 0.2536, 0.5016, 0.3578], ["Ge", 0.4979, 0.2468, 0.3599], ["Ge", 0.7572, 0.0034, 0.3608], ["Ge", 0.5025, 0.7504, 0.3623], ["Ge", 0.7443, 0.4971, 0.3631], ["Ge", 0.125, 0.125, 0.3148], ["Ge", 0.375, 0.375, 0.3148], ["Ge", 0.125, 0.625, 0.3148], ["Ge", 0.375, 0.875, 0.3148], ["Ge", 0.625, 0.125, 0.3148], ["Ge", 0.875, 0.375, 0.3148], ["Ge", 0.625, 0.625, 0.3148], ["Ge", 0.875, 0.875, 0.3148], ["Ge", 0.0, 0.0, 0.2698], ["Ge", 0.25, 0.25, 0.2698], ["Ge", 0.0, 0.5, 0.2698], ["Ge", 0.25, 0.75, 0.2698], ["Ge", 0.5, 0.0, 0.2698], ["Ge", 0.75, 0.25, 0.2698], ["Ge", 0.5, 0.5, 0.2698], ["Ge", 0.75, 0.75, 0.2698], ["Ge", 0.125, 0.375, 0.2249], ["Ge", 0.375, 0.125, 0.2249], ["Ge", 0.125, 0.875, 0.2249], ["Ge", 0.375, 0.625, 0.2249], ["Ge", 0.625, 0.375, 0.2249], ["Ge", 0.875, 0.125, 0.2249], ["Ge", 0.625, 0.875, 0.2249], ["Ge", 0.875, 0.625, 0.2249], ["Ge", 0.0, 0.25, 0.1799], ["Ge", 0.25, 0.0, 0.1799], ["Ge", 0.0, 0.75, 0.1799], ["Ge", 0.25, 0.5, 0.1799], ["Ge", 0.5, 0.25, 0.1799], ["Ge", 0.75, 0.0, 0.1799], ["Ge", 0.5, 0.75, 0.1799], ["Ge", 0.75, 0.5, 0.1799], ["Ge", 0.125, 0.125, 0.1349], ["Ge", 0.375, 0.375, 0.1349], ["Ge", 0.125, 0.625, 0.1349], ["Ge", 0.375, 0.875, 0.1349], ["Ge", 0.625, 0.125, 0.1349], ["Ge", 0.875, 0.375, 0.1349], ["Ge", 0.625, 0.625, 0.1349], ["Ge", 0.875, 0.875, 0.1349], ["Ge", 0.0024, 0.0036, 0.0874], ["Ge", 0.2518, 0.2461, 0.0918], ["Ge", 0.0026, 0.5035, 0.0909], ["Ge", 0.2458, 0.7527, 0.0901], ["Ge", 0.5061, 0.9989, 0.0879], ["Ge", 0.7484, 0.2504, 0.0886], ["Ge", 0.5028, 0.5029, 0.0896], ["Ge", 0.7449, 0.7572, 0.09], ["Ge", 0.1279, 0.3711, 0.0502], ["Ge", 0.3837, 0.1377, 0.0456], ["Ge", 0.1395, 0.8855, 0.0422], ["Ge", 0.3729, 0.6283, 0.0475], ["Ge", 0.6306, 0.385, 0.0437], ["Ge", 0.8729, 0.1292, 0.0421], ["Ge", 0.6101, 0.858, 0.0403], ["Ge", 0.889, 0.6459, 0.0491], ["Ge", 0.9943, 0.2739, 0.0026], ["Ge", 0.2925, 0.9934, 0.9984], ["Ge", 0.9933, 0.7802, 0.9994], ["Ge", 0.2693, 0.4765, 0.0072], ["Ge", 0.4868, 0.2782, 0.999], ["Ge", 0.7624, 0.9765, 0.0022], ["Ge", 0.445, 0.7485, 0.9891], ["Ge", 0.7848, 0.5037, 0.0076], ["O", 0.0802, 0.6763, 0.6923], ["O", 0.6412, 0.181, 0.8756], ["O", 0.3774, 0.6195, 0.6163], ["Al", 0.4832, 0.9862, 0.6395], ["O", 0.3407, 0.3397, 0.4692], ["Al", 0.346, 0.4778, 0.6343], ["O", 0.7217, 0.4362, 0.736], ["O", 0.5109, 0.199, 0.5723], ["O", 0.3114, 0.7375, 0.9548], ["Al", 0.9185, 0.9343, 0.8442], ["Al", 0.3954, 0.9652, 0.7321], ["O", 0.0866, 0.0294, 0.6772], ["O", 0.5386, 0.1913, 0.9584], ["Al", 0.3446, 0.5726, 0.78], ["O", 0.9342, 0.1395, 0.5073], ["Al", 0.211, 0.5585, 0.8445], ["O", 0.2462, 0.6774, 0.8085], ["O", 0.0442, 0.9293, 0.5055], ["O", 0.2565, 0.8056, 0.6566], ["O", 0.8663, 0.082, 0.6359], ["O", 0.1226, 0.6109, 0.4628], ["O", 0.0925, 0.155, 0.869], ["O", 0.6774, 0.5159, 0.6619], ["O", 0.6884, 0.9119, 0.727], ["O", 0.8762, 0.4743, 0.5497], ["O", 0.7043, 0.2691, 0.6258], ["O", 0.9304, 0.8606, 0.6967], ["O", 0.5954, 0.8238, 0.816], ["Ti", 0.0933, 0.225, 0.5874], ["Al", 0.7185, 0.5234, 0.8475], ["Al", 0.6616, 0.6559, 0.9257], ["O", 0.0328, 0.8267, 0.6286], ["O", 0.7546, 0.5363, 0.9534], ["Ti", 0.4486, 0.5533, 0.5578], ["O", 0.9033, 0.2429, 0.5817], ["Al", 0.9995, 0.4924, 0.8677], ["Al", 0.2213, 0.8252, 0.789], ["O", 0.6303, 0.7657, 0.6448], ["O", 0.2451, 0.234, 0.6989], ["O", 0.48, 0.9091, 0.6903], ["O", 0.0903, 0.6086, 0.8846], ["O", 0.165, 0.1404, 0.4737], ["Al", 0.8858, 0.6758, 0.8113], ["O", 0.0789, 0.3203, 0.544], ["O", 0.4163, 0.1193, 0.7418], ["Al", 0.7177, 0.9393, 0.5811], ["O", 0.9598, 0.7792, 0.8447], ["O", 0.1835, 0.8027, 0.8967], ["O", 0.7817, 0.2467, 0.9485], ["O", 0.8251, 0.6688, 0.6063], ["O", 0.7243, 0.0191, 0.9467], ["O", 0.5471, 0.6659, 0.9625], ["Ti", 0.6821, 0.3418, 0.6808], ["O", 0.4496, 0.3696, 0.8868], ["Ti", 0.399, 0.2553, 0.6046], ["Al", 0.1387, 0.3388, 0.6801], ["O", 0.4204, 0.9067, 0.978], ["Ti", 0.1388, 0.86, 0.6855], ["Al", 0.8323, 0.9117, 0.7387], ["O", 0.6184, 0.1193, 0.4696], ["O", 0.0858, 0.4578, 0.8242], ["O", 0.304, 0.5785, 0.7284], ["O", 0.0775, 0.2316, 0.9594], ["Al", 0.7925, 0.9142, 0.9114], ["O", 0.9668, 0.4005, 0.4737], ["O", 0.0938, 0.4325, 0.7244], ["O", 0.292, 0.1806, 0.8199], ["O", 0.0588, 0.0677, 0.5776], ["Al", 0.6817, 0.0899, 0.8313], ["O", 0.6266, 0.0126, 0.6206], ["Al", 0.8708, 0.2383, 0.6383], ["Al", 0.7303, 0.5747, 0.7118], ["O", 0.9752, 0.5982, 0.773], ["O", 0.0218, 0.5809, 0.6175], ["Ti", 0.0384, 0.8547, 0.5593], ["O", 0.3774, 0.4181, 0.5827], ["O", 0.2492, 0.9719, 0.7183], ["O", 0.487, 0.6018, 0.7938], ["Al", 0.2034, 0.6492, 0.926], ["O", 0.6091, 0.718, 0.4791], ["O", 0.4099, 0.902, 0.8762], ["Ti", 0.6745, 0.6326, 0.6198], ["O", 0.732, 0.0826, 0.5572], ["O", 0.0912, 0.1522, 0.762], ["O", 0.1156, 0.8124, 0.7478], ["Al", 0.4336, 0.1561, 0.7953], ["O", 0.9735, 0.371, 0.9004], ["Ti", 0.9015, 0.0819, 0.5624], ["Al", 0.9226, 0.1542, 0.772], ["O", 0.8701, 0.5591, 0.8551], ["O", 0.7648, 0.2983, 0.5024], ["O", 0.9882, 0.7153, 0.5429], ["Ti", 0.1383, 0.0961, 0.8196], ["Al", 0.9764, 0.7226, 0.7354], ["O", 0.3048, 0.5706, 0.8908], ["Al", 0.4193, 0.2263, 0.6945], ["Al", 0.6651, 0.1594, 0.9304], ["Al", 0.6093, 0.8193, 0.696], ["O", 0.5964, 0.5697, 0.5756], ["O", 0.2507, 0.2143, 0.5971], ["O", 0.8283, 0.2857, 0.6899], ["O", 0.3768, 0.8813, 0.7804], ["Al", 0.1699, 0.1051, 0.716], ["O", 0.7415, 0.6189, 0.7999], ["O", 0.4734, 0.5021, 0.5045], ["O", 0.8616, 0.6472, 0.6998], ["O", 0.4056, 0.711, 0.5437], ["O", 0.2451, 0.0127, 0.9454], ["O", 0.5328, 0.0486, 0.8155], ["O", 0.414, 0.9006, 0.6016], ["Al", 0.4726, 0.9064, 0.8257], ["O", 0.2103, 0.514, 0.9578], ["O", 0.4833, 0.2854, 0.8166], ["O", 0.767, 0.9761, 0.8574], ["O", 0.7572, 0.1744, 0.7915], ["O", 0.1959, 0.8194, 0.5688], ["O", 0.8881, 0.8913, 0.987], ["O", 0.0423, 0.7197, 0.9509], ["Ti", 0.6058, 0.694, 0.7861], ["O", 0.2085, 0.4654, 0.658], ["Al", 0.1759, 0.5572, 0.7021], ["Al", 0.5837, 0.3277, 0.859], ["O", 0.876, 0.8006, 0.7734], ["Al", 0.7554, 0.3326, 0.7765], ["O", 0.9158, 0.3229, 0.7774], ["O", 0.4288, 0.1285, 0.6503], ["O", 0.6798, 0.3947, 0.8189], ["Al", 0.3423, 0.3255, 0.8435], ["O", 0.8725, 0.9174, 0.5729], ["O", 0.8865, 0.0571, 0.7293], ["Ti", 0.8216, 0.385, 0.9281], ["O", 0.4705, 0.9295, 0.49], ["O", 0.9034, 0.404, 0.9885], ["O", 0.0362, 0.276, 0.6452], ["O", 0.3797, 0.3852, 0.9756], ["O", 0.2321, 0.3399, 0.891], ["O", 0.9473, 0.9193, 0.901], ["O", 0.5699, 0.265, 0.7083], ["Ti", 0.9157, 0.3406, 0.525], ["Al", 0.9353, 0.0114, 0.6765], ["O", 0.7479, 0.7787, 0.9251], ["O", 0.1791, 0.9449, 0.8218], ["O", 0.3048, 0.4561, 0.815], ["Al", 0.0168, 0.4447, 0.7731], ["Al", 0.9345, 0.5974, 0.5717], ["Ti", 0.5262, 0.8004, 0.5185], ["Al", 0.6445, 0.157, 0.5941], ["Ti", 0.3095, 0.8815, 0.9185], ["Al", 0.3349, 0.435, 0.9181], ["O", 0.6382, 0.8324, 0.5554], ["O", 0.6218, 0.6848, 0.7258], ["O", 0.9612, 0.0492, 0.8124], ["O", 0.7056, 0.3987, 0.8918], ["Al", 0.0273, 0.7797, 0.8964], ["O", 0.6241, 0.6084, 0.8763], ["Ti", 0.3195, 0.7782, 0.5999], ["Al", 0.0994, 0.2669, 0.9059], ["Ti", 0.9583, 0.6948, 0.6478], ["O", 0.4176, 0.3527, 0.6567]]}, "structure_after_r2scan": {"lattice_angstrom": [[11.361, 0.0, 0.0], [0.0, 11.361, 0.0], [0.0, 0.0, 31.576]], "sites_fractional": [["Ge", 0.0226, 0.064, 0.4771], ["Ge", 0.2411, 0.242, 0.4415], ["Ge", 0.007, 0.5074, 0.4402], ["Ge", 0.2014, 0.7187, 0.4365], ["Ge", 0.5227, 0.0068, 0.4456], ["Ge", 0.7224, 0.2256, 0.4563], ["Ge", 0.4481, 0.4485, 0.4549], ["Ge", 0.7474, 0.7674, 0.4685], ["Ge", 0.1235, 0.3735, 0.3972], ["Ge", 0.3735, 0.1125, 0.4022], ["Ge", 0.0984, 0.8911, 0.4079], ["Ge", 0.3779, 0.6174, 0.4073], ["Ge", 0.6148, 0.3666, 0.4084], ["Ge", 0.8833, 0.1223, 0.4123], ["Ge", 0.6458, 0.8674, 0.4046], ["Ge", 0.8507, 0.6337, 0.4089], ["Ge", 0.9932, 0.2442, 0.3596], ["Ge", 0.2429, 0.99, 0.3601], ["Ge", 0.9911, 0.7444, 0.3625], ["Ge", 0.2528, 0.5017, 0.3585], ["Ge", 0.4963, 0.2458, 0.3604], ["Ge", 0.7571, 0.0034, 0.3616], ["Ge", 0.5036, 0.7518, 0.3623], ["Ge", 0.744, 0.4967, 0.3625], ["Ge", 0.125, 0.125, 0.3148], ["Ge", 0.375, 0.375, 0.3148], ["Ge", 0.125, 0.625, 0.3148], ["Ge", 0.375, 0.875, 0.3148], ["Ge", 0.625, 0.125, 0.3148], ["Ge", 0.875, 0.375, 0.3148], ["Ge", 0.625, 0.625, 0.3148], ["Ge", 0.875, 0.875, 0.3148], ["Ge", 0.0, 0.0, 0.2698], ["Ge", 0.25, 0.25, 0.2698], ["Ge", 0.0, 0.5, 0.2698], ["Ge", 0.25, 0.75, 0.2698], ["Ge", 0.5, 0.0, 0.2698], ["Ge", 0.75, 0.25, 0.2698], ["Ge", 0.5, 0.5, 0.2698], ["Ge", 0.75, 0.75, 0.2698], ["Ge", 0.125, 0.375, 0.2249], ["Ge", 0.375, 0.125, 0.2249], ["Ge", 0.125, 0.875, 0.2249], ["Ge", 0.375, 0.625, 0.2249], ["Ge", 0.625, 0.375, 0.2249], ["Ge", 0.875, 0.125, 0.2249], ["Ge", 0.625, 0.875, 0.2249], ["Ge", 0.875, 0.625, 0.2249], ["Ge", 0.0, 0.25, 0.1799], ["Ge", 0.25, 0.0, 0.1799], ["Ge", 0.0, 0.75, 0.1799], ["Ge", 0.25, 0.5, 0.1799], ["Ge", 0.5, 0.25, 0.1799], ["Ge", 0.75, 0.0, 0.1799], ["Ge", 0.5, 0.75, 0.1799], ["Ge", 0.75, 0.5, 0.1799], ["Ge", 0.125, 0.125, 0.1349], ["Ge", 0.375, 0.375, 0.1349], ["Ge", 0.125, 0.625, 0.1349], ["Ge", 0.375, 0.875, 0.1349], ["Ge", 0.625, 0.125, 0.1349], ["Ge", 0.875, 0.375, 0.1349], ["Ge", 0.625, 0.625, 0.1349], ["Ge", 0.875, 0.875, 0.1349], ["Ge", 0.0009, 0.0038, 0.0876], ["Ge", 0.2496, 0.2472, 0.0919], ["Ge", 0.0007, 0.5045, 0.091], ["Ge", 0.2459, 0.7517, 0.0899], ["Ge", 0.5048, 0.9981, 0.0877], ["Ge", 0.7472, 0.2512, 0.0888], ["Ge", 0.5021, 0.5027, 0.0897], ["Ge", 0.7433, 0.7578, 0.0898], ["Ge", 0.1236, 0.371, 0.0497], ["Ge", 0.3793, 0.1355, 0.0454], ["Ge", 0.1349, 0.8827, 0.0417], ["Ge", 0.3726, 0.6265, 0.0463], ["Ge", 0.6277, 0.3835, 0.0427], ["Ge", 0.8698, 0.1285, 0.0418], ["Ge", 0.606, 0.8563, 0.0391], ["Ge", 0.8845, 0.6439, 0.0482], ["Ge", 0.9881, 0.2742, 0.0027], ["Ge", 0.2857, 0.9925, 0.9985], ["Ge", 0.9866, 0.7787, 0.999], ["Ge", 0.2662, 0.4745, 0.007], ["Ge", 0.4826, 0.2747, 0.999], ["Ge", 0.759, 0.9746, 0.0029], ["Ge", 0.4431, 0.7463, 0.9877], ["Ge", 0.7783, 0.5048, 0.0062], ["O", 0.0669, 0.6719, 0.6922], ["O", 0.6344, 0.1752, 0.8756], ["O", 0.36, 0.6146, 0.6166], ["Al", 0.4743, 0.9788, 0.6422], ["O", 0.3384, 0.3418, 0.4675], ["Al", 0.3319, 0.4724, 0.6349], ["O", 0.7108, 0.4276, 0.7381], ["O", 0.4972, 0.1944, 0.5735], ["O", 0.3038, 0.7346, 0.9554], ["Al", 0.9115, 0.9271, 0.8438], ["Al", 0.3825, 0.9599, 0.7341], ["O", 0.0773, 0.0243, 0.677], ["O", 0.5313, 0.1894, 0.9574], ["Al", 0.3305, 0.5658, 0.7795], ["O", 0.9224, 0.1441, 0.5095], ["Al", 0.2031, 0.5511, 0.845], ["O", 0.234, 0.67, 0.8086], ["O", 0.0366, 0.9324, 0.5054], ["O", 0.2396, 0.8003, 0.6567], ["O", 0.8566, 0.0802, 0.6358], ["O", 0.1182, 0.6094, 0.4609], ["O", 0.0808, 0.1518, 0.869], ["O", 0.6648, 0.5135, 0.6674], ["O", 0.6834, 0.9116, 0.7243], ["O", 0.8596, 0.477, 0.55], ["O", 0.6901, 0.2659, 0.6284], ["O", 0.9259, 0.8559, 0.6971], ["O", 0.585, 0.8205, 0.8167], ["Ti", 0.0794, 0.2268, 0.5898], ["Al", 0.7184, 0.5091, 0.8465], ["Al", 0.6547, 0.6533, 0.9205], ["O", 0.0108, 0.8245, 0.6258], ["O", 0.7451, 0.535, 0.9515], ["Ti", 0.4371, 0.5492, 0.5593], ["O", 0.8887, 0.2459, 0.5835], ["Al", 0.9931, 0.4872, 0.8692], ["Al", 0.2097, 0.8185, 0.7908], ["O", 0.6098, 0.7551, 0.6501], ["O", 0.2341, 0.229, 0.6992], ["O", 0.4678, 0.9025, 0.6932], ["O", 0.085, 0.6022, 0.8853], ["O", 0.1578, 0.1446, 0.474], ["Al", 0.8798, 0.6695, 0.8116], ["O", 0.0664, 0.323, 0.5465], ["O", 0.4026, 0.1139, 0.7427], ["Al", 0.7038, 0.9394, 0.5799], ["O", 0.954, 0.7721, 0.8451], ["O", 0.178, 0.7966, 0.8965], ["O", 0.7731, 0.2431, 0.9484], ["O", 0.8073, 0.669, 0.608], ["O", 0.7176, 0.0142, 0.9468], ["O", 0.5355, 0.6679, 0.9549], ["Ti", 0.6688, 0.3395, 0.6838], ["O", 0.4405, 0.3646, 0.8869], ["Ti", 0.3863, 0.2504, 0.6062], ["Al", 0.1273, 0.334, 0.6816], ["O", 0.4125, 0.9054, 0.9779], ["Ti", 0.1276, 0.857, 0.6882], ["Al", 0.8244, 0.9072, 0.739], ["O", 0.6137, 0.1176, 0.4678], ["O", 0.0759, 0.4512, 0.8251], ["O", 0.2916, 0.5761, 0.7278], ["O", 0.0695, 0.2281, 0.9595], ["Al", 0.7896, 0.9107, 0.912], ["O", 0.9616, 0.4016, 0.4757], ["O", 0.084, 0.4279, 0.7254], ["O", 0.2821, 0.1747, 0.8206], ["O", 0.0465, 0.0701, 0.5781], ["Al", 0.6741, 0.0825, 0.8316], ["O", 0.6149, 0.0072, 0.621], ["Al", 0.8558, 0.2367, 0.6403], ["Al", 0.7181, 0.5729, 0.7193], ["O", 0.9703, 0.5931, 0.7735], ["O", 0.0045, 0.5808, 0.6174], ["Ti", 0.0263, 0.8526, 0.5602], ["O", 0.3655, 0.413, 0.5836], ["O", 0.2372, 0.9666, 0.7195], ["O", 0.4711, 0.5915, 0.7954], ["Al", 0.1996, 0.6455, 0.9256], ["O", 0.5962, 0.7139, 0.479], ["O", 0.4017, 0.8986, 0.877], ["Ti", 0.6597, 0.6258, 0.6249], ["O", 0.7181, 0.0854, 0.5584], ["O", 0.0825, 0.1477, 0.7625], ["O", 0.1068, 0.805, 0.7487], ["Al", 0.4235, 0.151, 0.796], ["O", 0.9638, 0.3652, 0.9009], ["Ti", 0.8881, 0.0838, 0.5647], ["Al", 0.9143, 0.1478, 0.772], ["O", 0.8645, 0.5543, 0.8562], ["O", 0.7544, 0.3007, 0.5022], ["O", 0.9712, 0.7161, 0.5424], ["Ti", 0.1281, 0.091, 0.8201], ["Al", 0.9662, 0.7164, 0.736], ["O", 0.2996, 0.5656, 0.8903], ["Al", 0.4073, 0.2213, 0.6957], ["Al", 0.658, 0.1536, 0.9304], ["Al", 0.5948, 0.8095, 0.7018], ["O", 0.5818, 0.5639, 0.5802], ["O", 0.236, 0.2123, 0.6001], ["O", 0.815, 0.2798, 0.6923], ["O", 0.3637, 0.8769, 0.7822], ["Al", 0.1596, 0.1004, 0.7164], ["O", 0.7423, 0.6017, 0.7966], ["O", 0.4712, 0.4996, 0.506], ["O", 0.8471, 0.6453, 0.702], ["O", 0.3945, 0.7068, 0.5443], ["O", 0.2353, 0.0088, 0.9456], ["O", 0.5243, 0.0439, 0.8156], ["O", 0.4023, 0.8952, 0.6042], ["Al", 0.4619, 0.9029, 0.8264], ["O", 0.207, 0.51, 0.9573], ["O", 0.4731, 0.2801, 0.8171], ["O", 0.7604, 0.97, 0.8575], ["O", 0.7492, 0.1647, 0.7912], ["O", 0.1828, 0.8161, 0.5693], ["O", 0.8791, 0.8861, 0.9846], ["O", 0.0343, 0.716, 0.9507], ["Ti", 0.5962, 0.6767, 0.7975], ["O", 0.1936, 0.4604, 0.658], ["Al", 0.1626, 0.5532, 0.7021], ["Al", 0.5736, 0.3204, 0.8594], ["O", 0.8679, 0.7969, 0.7742], ["Al", 0.7475, 0.3213, 0.7766], ["O", 0.9075, 0.3158, 0.7779], ["O", 0.4198, 0.123, 0.6518], ["O", 0.6725, 0.3823, 0.8193], ["Al", 0.3323, 0.3197, 0.8438], ["O", 0.8584, 0.92, 0.5715], ["O", 0.88, 0.0521, 0.7289], ["Ti", 0.8124, 0.3811, 0.9285], ["O", 0.4617, 0.9261, 0.4883], ["O", 0.8953, 0.403, 0.9872], ["O", 0.0217, 0.2725, 0.6477], ["O", 0.3752, 0.3823, 0.9757], ["O", 0.2227, 0.3356, 0.8913], ["O", 0.9435, 0.916, 0.9003], ["O", 0.5554, 0.2625, 0.7107], ["Ti", 0.9043, 0.3429, 0.5268], ["Al", 0.9258, 0.0073, 0.6761], ["O", 0.7454, 0.772, 0.9209], ["O", 0.1662, 0.9389, 0.8228], ["O", 0.2926, 0.4481, 0.8142], ["Al", 0.008, 0.4385, 0.7742], ["Al", 0.9149, 0.601, 0.5724], ["Ti", 0.5123, 0.7964, 0.518], ["Al", 0.63, 0.1543, 0.5965], ["Ti", 0.3015, 0.878, 0.9196], ["Al", 0.3266, 0.4305, 0.9186], ["O", 0.625, 0.8323, 0.5542], ["O", 0.6107, 0.682, 0.7344], ["O", 0.9525, 0.0426, 0.8121], ["O", 0.6943, 0.3979, 0.8919], ["Al", 0.0216, 0.7754, 0.8967], ["O", 0.6232, 0.6124, 0.8678], ["Ti", 0.306, 0.7744, 0.6013], ["Al", 0.0903, 0.262, 0.9062], ["Ti", 0.9427, 0.6934, 0.6487], ["O", 0.4045, 0.3484, 0.6578]]}, "definitions": "The barrier for holes is the channel's valence edge less the insulator's, and that for electrons is the insulator's conduction edge less the channel's. By our own rule, the glass's valence edge passes over one filled level for every 20 anions, which in oxides usually puts it 0.2 to 0.7 eV under the highest, and with nitrogen can put it further. Its conduction edge passes over up to as many empty levels that are spread over fewer than ten atoms.", "run_times": ["r²SCAN and HSE06 on the channel's crystal in our DFT code (8 atoms): 44 s on 16 vCPUs (Intel Xeon).", "melt, quench and vibrations of the glass with PET-MAD, 6 runs (114 atoms): 2,612 to 3,048 s each on 4 vCPUs (AMD EPYC).", "r²SCAN relaxation of the glass in our DFT code, 6 runs (114 atoms): 104 to 600 s each on 16 vCPUs (AMD EPYC, Intel Xeon).", "levels of the glass in our DFT code, once with HSE06 and twice with dielectric-dependent PBE0, 6 runs (114 atoms): 201 to 953 s each on 16 vCPUs (AMD EPYC).", "melt and quench of the insulator on the channel with PET-MAD, 10 runs (247 atoms): 846 to 2,100 s each on 16 vCPUs (AMD EPYC, Intel Xeon).", "r²SCAN relaxation of the stack in our DFT code, 10 runs (247 atoms): 188 to 564 s each on 16 vCPUs (AMD EPYC, Intel Xeon)."]}